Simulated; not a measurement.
{"fragment": "AlFI3", "formula": "AlFI3", "face": "D0₂₃-ZrAl₃(110)", "about": "Part of a network of reactions for the thermal atomic layer deposition of ZrAl3 on itself. The slab was cut from the crystal at rev-vdW-DF2's lattice (a = 4.007, c = 17.296 Å), and is 8.6 Å thick, with its lowest 57% of atoms held and Al outermost. In rev-vdW-DF2 it had the lowest surface energy of 26 endings of 5 low-index faces that aren't polar, each in its smallest cell, at chemical potentials midway between those of the film's equilibria with its two neighbouring solids. In rev-vdW-DF2's tests of this slab with Cl, CO and an adatom, a finer k-mesh than the energies' moved an energy of adsorption by up to 0.03 eV (1.9%), a wider cell (where the site was the same) by 0.01 eV (0.7%), and more held layers by 0.05 eV (3.6%), where the percentages are of those energies' mean size. The film is taken to be this form of the crystal, though it may grow in another, or be amorphous.", "method": "Plane-wave PAW DFT. rev-vdW-DF2 made the structures and vibrations, from starts that learned potentials proposed, and r²SCAN+rVV10, optB88-vdW and RPBE are single points on those structures. optB88-vdW is close kin to rev-vdW-DF2, so their agreement shows little, and RPBE has no dispersion, so it binds large fragments too weakly. A star marks what is adsorbed. Each fragment is alone in its cell on a clean face, where a film that grows is crowded and rough. Energies are electronic, with no zero-point energy unless they say so. The slab is Al66Zr18, with its lowest 48 atoms held, in a cell of 1.47 nm² by 27.5 Å, with a dipole correction. Its k-mesh is 2×2 shifted for structures and 3×3 shifted for energies, which are extrapolated from a Gaussian smearing of 0.2 eV. Each energy had a search for lower electronic states. rev-vdW-DF2's also tested for a magnet, and the other methods have spin only where it found one. Free molecules and solids were relaxed in rev-vdW-DF2 too, in cells and meshes of their own, and each method has one cutoff for them and the slab. Atoms count as bonded within 1.22 times the sum of their covalent radii plus 0.1 Å, and hollows of different stacking aren't told apart. Wavenumbers are with the slab held still, so by the reduced mass the stretch of a bond to one of its atoms is too low, by up to about half where that atom is much the lighter.", "search": "The learned potential PET-MAD relaxed 112 starts, which were made by docking it at random sites. It then tried 96 changes to the lowest. Another learned potential relaxed 144 more starts. DFT relaxed 5 of the proposed structures.", "known_errors": ["Against 9 binding energies of H, O and small molecules on Ru, Rh and Ir, derived from measurements, the mean absolute error was 0.33 eV (29% of the mean size) in rev-vdW-DF2, 0.49 (43%) in r²SCAN+rVV10, 0.33 (29%) in optB88-vdW and 0.29 (25%) in RPBE. In rev-vdW-DF2, all of them were too strong. RPBE's error is mostly that of NH₃ and two alkanes, which it binds too weakly or not at all. In rev-vdW-DF2, 7 differences between them of over 0.2 eV (0.61 on average) were 25% off, and 100% had the right sign. So rev-vdW-DF2 missed our pass mark (0.2 eV and 25%, with differences under 50% off and 85% right in sign). Trends between faces are barely tested. No measured case had a halogen, a precursor or a large ligand, or was on Mo or a compound.", "In all 26 whole reactions that were checked against tabulated enthalpies (of metal halides, carbonyls and RuO₄), all four methods put the way from the gaseous precursor to the film too far uphill, by a mean 1.6 to 1.9 eV a molecule (47% to 57% of the mean size). Their spread doesn't show this error, and how it's shared among the steps is unknown.", "A random 75 early fragments were searched again, about three times as hard and from another seed. In rev-vdW-DF2 that found a state over 0.1 eV lower (3% of a mean formation energy) in 6 of them, by at most 0.8 eV. The larger ones among them had had about 50 to 65 starts on PET-MAD, where later ones have 112."], "first_starts_that_became_something_else_on_PET-MAD": {"AlFI2* + I*": 70, "AlFI* + 2 I*": 8, "AlI3* + F*": 2, "AlI2* + F* + I*": 1}, "formation_energy_eV": {"reaction": "Al(solid) + HF(g) + 3 HI(g) → AlFI3* + 2 H2(g)", "rev-vdW-DF2": -6.39, "r²SCAN+rVV10": -6.73, "optB88-vdW": -6.85, "RPBE": -5.29, "range": "1.56 eV, 25% of their mean size (0.46 eV without RPBE)", "signs": "agree"}, "in_rev-vdW-DF2": {"bonded": "F to 1 Al; I to 1 Al", "bonds_to_the_slab_Å": {"F2–Al(s)": [1.91], "I5–Al(s)": [2.91]}, "own_bonds_Å": {"Al1–F2": 1.77, "Al1–I3": 2.48, "Al1–I4": 2.56, "Al1–I5": 2.59}, "bader_charge_e": -0.88, "bader_charges_e": {"Al1": 2.21, "F2": -0.97, "I3": -0.7, "I4": -0.7, "I5": -0.71}, "work_function_eV": {"clean": 4.21, "with_it": 4.6}, "largest_move_of_a_slab_atom_Å": 0.12, "poses_and_their_eV_above_it_on_the_structures_mesh": [["F to 1 Al; I to 1 Al (×2)", 0.0], ["F to 1 Al; I to 1 Al", 0.0]], "structure_Å": "Al1 0.00 0.00 3.32; F2 -0.02 -1.13 1.96; I3 -0.30 -1.27 5.44; I4 -1.76 1.80 2.88; I5 2.40 0.92 2.97; Al(s) 0.20 -1.26 0.07; Al(s) 2.30 0.84 0.06"}, "doubts": ["Some of these results are doubtful; see the notes after them."], "notes_on_the_results": {"doubts": ["In DFT 1 of its 5 starts didn't stay whole, and the lowest of those became AlFI2* + I*, so this minimum may be a high and short-lived one, whose energy is no guide to how strongly the face binds it."]}, "run_times": ["a search for a fragment's poses with the learned potential PET-MAD (89 atoms): 686 s on 16 vCPUs (Intel Xeon).", "relaxations with a learned potential, and not DFT (89 atoms): 20 s on one shared H100.", "rev-vdW-DF2 relaxation of a slab, 6 runs (84 to 89 atoms): 34 to 119 s each on 16 vCPUs (AMD EPYC, Intel Xeon).", "rev-vdW-DF2 single point on a slab, with a search for lower electronic states, 4 runs (84 to 89 atoms): 20 to 484 s each on 16 vCPUs (AMD EPYC, Intel Xeon).", "r²SCAN+rVV10 single point on a slab, with a search for lower electronic states, 2 runs (84 to 89 atoms): 112 to 126 s each on 16 vCPUs (AMD EPYC).", "optB88-vdW single point on a slab, with a search for lower electronic states, 2 runs (84 to 89 atoms): 71 to 97 s each on 16 vCPUs (AMD EPYC, Intel Xeon).", "RPBE single point on a slab, with a search for lower electronic states, 2 runs (84 to 89 atoms): 30 to 38 s each on 16 vCPUs (AMD EPYC, Intel Xeon).", "rev-vdW-DF2 force constants of an adsorbate by finite differences in the DFT code (89 atoms): 734 s on 16 vCPUs (Intel Xeon)."]}